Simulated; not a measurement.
{"formula": "Ba5P2", "space_group": "C2/c", "property": "electric field gradients and quadrupole couplings", "method": {"name": "r²SCAN+rVV10", "program": "dft", "known_error": "In our tests on 74 crystals, none a known magnet or with a U, 83 quadrupole couplings lay typically 10% from the measured ones, but small ones can be far off, and in four salts with nearly degenerate d orbitals Fe's Mössbauer splittings were mostly 1.6 to 3 times too large."}, "notes": ["The gradients are for atoms at rest. Vzz is the tensor's principal value of largest size. A coupling is the size of eQVzz/h, for the isotope's tabulated quadrupole moment Q (Stone, IAEA, INDC(NDS)-0833, 2021). A site's number counts its element's sites in the structure's order.", "The gradients are those of the magnetic state, whose order, uneven filling of the orbitals or slight distortion can give a site a gradient or an asymmetry that the structure's symmetry forbids. Where it makes a site's atoms differ, the largest is given. An NQR line leaves out the hyperfine field of that order, which would split it."], "caution": "Some of these results are doubtful; see the notes after them.", "values": {"sites": {"Ba1": {"Vzz_1e21_V_per_m2": 8.5, "asymmetry": 0.83, "Vzz_axis": "at 47° to its shortest bond (to P)", "isotope": "137Ba", "quadrupole_coupling_size_MHz": 48.5, "highest_NQR_line_MHz": 26.9}, "Ba2": {"Vzz_1e21_V_per_m2": -13.1, "asymmetry": 0.57, "Vzz_axis": "at 15° to its shortest bond (to P)", "isotope": "137Ba", "quadrupole_coupling_size_MHz": 74.6, "highest_NQR_line_MHz": 39.3}, "Ba3": {"Vzz_1e21_V_per_m2": 8.39, "asymmetry": 0.04, "Vzz_axis": "at 88° to its shortest bond (to P)", "isotope": "137Ba", "quadrupole_coupling_size_MHz": 47.9, "highest_NQR_line_MHz": 23.9}, "P": {"Vzz_1e21_V_per_m2": -1.75, "asymmetry": 0.8}}}, "structure": {"cell": {"a": 17.63, "b": 7.455, "c": 8.566, "beta": 97.42}, "sites": [["Ba", "4e", 0, 0.0824, 0.25], ["Ba", "8f", 0.0879, 0.3966, 0.9225], ["Ba", "8f", 0.2182, 0.0776, 0.3307], ["P", "8f", 0.1061, 0.1965, 0.59]], "relaxed_in": "r²SCAN+rVV10", "starting_structure": "a calculated one from the Alexandria database"}, "ground_state": {"method": "r²SCAN+rVV10", "program": "dft", "energy_above_hull_meV_per_atom": 35, "magnetic_order": "ferromagnetic", "kind_of_order_is_decided_in_this_method": false}, "notes_on_the_results": {"notes": ["At P, a coarser mesh of k-points may change the gradient by up to a quarter, or by 0.04 × 10²¹ V/m² where it is small.", "Where the asymmetry is near 1, Vzz's sign and axis say little.", "The remaining notes are on the crystal's structure and ground state.", "The crystal's strongest bonds, judged by their lengths, formed layers before its relaxation, and now form a three-dimensional network.", "DFT often gives a metal weak moments that the real one lacks, so this one's may not be real."]}, "run_times": {"this_property": ["r²SCAN+rVV10 single point with electric field gradients, 2 runs (14 atoms, spin-polarised): 89 s (162 k-points) and 3.7 min (360 k-points) on 16 vCPUs (AMD EPYC)."]}}